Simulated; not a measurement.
{"formula": "NiPO4", "space_group": "P2_1/c", "property": "effective masses", "method": {"name": "r²SCAN+U without spin–orbit coupling or phonons, as the bare bands' conductivity masses, averaged over each edge's carriers at 300 K", "program": "The DFT code and BoltzTraP2 26.3.1"}, "notes": ["A carrier's mass is the harmonic mean over directions.", "The distance to the next band is the least at one k-point, among the states within 0.1 eV of the edge.", "The moments are held in their order, which a real crystal may have lost at 300 K. Another order, even of nearly the same energy, can halve or double a heavy mass.", "These masses can depend strongly on the U, and with the same U two codes differed by a quarter in one of our tests. Real carriers in such a crystal may hop as small polarons, which are left out.", "Coordinates of k are in the reciprocal axes of the conventional cell.", "The remaining notes are on the crystal's structure and ground state.", "In our tests on oxides, the gap in r²SCAN with a U missed measured ones by 0.5 eV on average, and was about as often too wide as too narrow.", "r²SCAN+U can choose the wrong magnetic order, or give one to a crystal that really has none."], "caution": "Some of these results are doubtful; see the notes after them.", "structure": {"cell": {"a": 4.985, "b": 9.984, "c": 8.689, "beta": 122.1}, "sites": [["Ni", "4e", 0.1673, 0.1722, 0.4654], ["P", "4e", 0.1275, 0.6012, 0.8031], ["O", "4e", 0.1275, 0.6506, 0.9706], ["O", "4e", 0.092, 0.0523, 0.2866], ["O", "4e", 0.1451, 0.1592, 0.8761], ["O", "4e", 0.4438, 0.645, 0.8266]], "relaxed_in": "r²SCAN+U (U = 2.4 eV on Ni)", "starting_structure": "a calculated one from the Alexandria database"}, "values": {"electron_mass_mₑ": 9.9, "electron_masses_by_direction_mₑ": {"at 11° from the normal to the bc plane": 7.2, "at 11° from c": 8.7, "along b": 20}, "electron_density_of_states_mass_mₑ": 7.2, "effective_density_of_conduction_states_at_300_K_per_cm3": 4.8e+20, "conduction_bottom_at": "zone-boundary point k = (0, 0.5, 0)", "distance_to_the_next_conduction_band_of_its_spin_eV": 0.0, "hole_mass_mₑ": 7.4, "hole_masses_by_direction_mₑ": {"at 8° from the normal to the bc plane": 4.8, "along b": 7.4, "at 8° from c": 16}, "hole_density_of_states_mass_mₑ": 6.4, "effective_density_of_valence_states_at_300_K_per_cm3": 4e+20, "valence_top_at": "Γ", "distance_to_the_next_valence_band_of_its_spin_eV": 0.0}, "ground_state": {"method": "r²SCAN+U", "program": "dft", "energy_above_hull_meV_per_atom": 207, "magnetic_order": "antiferromagnetic"}, "notes_on_the_results": {"notes": ["HSE06 puts the conduction bottom at zone-boundary point k = (0.5, 0, 0), so the electrons' masses may differ from these.", "The gap of these bands, 1.69 eV, is well under HSE06's, 3.03, but HSE06 can overstate the gaps of such compounds, so either may be the nearer.", "The remaining notes are on the crystal's structure and ground state.", "Another structure of this formula, one from the Materials Project in space group P2_1/m, lies 83 meV per atom below the crystal."], "on_the_method": {"known_error": "We have no test on magnets or on bands as narrow as its electrons' and holes', whose masses depend strongly on the functional and the U, and whose real carriers often hop as small polarons."}}, "run_times": {"this_property": ["r²SCAN+U single point with band energies, 5 runs (24 atoms, 108 k-points, spin-polarised): from 66 s (bands at 23 k-points) to 2.6 min (bands at 290 k-points) on 16 vCPUs, summing to 9.8 min.", "BoltzTraP2, band interpolation and Boltzmann transport (24 atoms, 24 bands, 325 irreducible k-points): 10 s on 4 vCPUs (Intel Xeon).", "Together these used 2.6 vCPU-hours."]}}